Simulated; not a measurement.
{"formula": "Zn2SnGeP4", "space_group": "I-4", "property": "surface energy and band edges", "of": {"face": "(1 0 1)", "terminations": ["half a plane of P, with Zn at 0.72 Å beneath it as cut", "half a plane of P, with Zn at 0.52 Å, P at 1.07 Å and Ge at 1.76 Å beneath it as cut"]}, "method": {"name": "r²SCAN on a slab, with HSE06 for the band edges that are marked so", "program": "dft", "known_error": "In our tests on ten faces, ionisation energies were on average 0.4 eV off in HSE06 and 0.8 in r²SCAN, and up to 1.1 and 1.7 too low (MgO), and seven faces' affinities 0.3 and 0.4 eV off on average, and up to 0.9 and 1.2; the surface energy is untested."}, "notes": ["The band edges are the crystal's own, and leave out the face's states in the gap, which either side may hold.", "The cut leaves half of one plane on each side, and a face that ends in a whole plane can have very different values.", "The cut breaks 8.8 Zn–P (2.36 to 2.39 Å), 1.5 Ge–P (2.34 Å) and 1.5 Sn–P (2.51 Å) bonds per nm², for the two new faces together.", "The slab's two sides differ, so its energy and stress are their means, and any pair of numbers is in the order of the terminations.", "The slab is bare and stoichiometric. A learned potential (PET-OMat) chose its cut and starting positions, from which r²SCAN relaxed it, with its middle held. A reconstruction may have been missed.", "The values leave out spin–orbit coupling.", "The remaining notes are on the crystal's structure and ground state.", "The gap in r²SCAN is typically 20 to 30% too narrow, by our tests."], "caution": "Some of these results are doubtful; see the notes after them.", "structure": {"cell": {"a": 5.548, "c": 11.036}, "sites": [["Zn", "2a", 0, 0, 0], ["Zn", "2c", 0, 0.5, 0.25], ["Sn", "2b", 0, 0, 0.5], ["Ge", "2d", 0, 0.5, 0.75], ["P", "8g", 0.2349, 0.2417, 0.8694]], "relaxed_in": "r²SCAN", "starting_structure": "a calculated one from the Open Quantum Materials Database", "slab": {"atoms": 80, "thickness_A": 24.8, "surface_cell": {"a": 6.77, "b": 10.36, "gamma": 102.4}}}, "values": {"mean_surface_energy_J_per_m2": 0.89, "ionisation_energy_eV": [4.9, 5.09], "electron_affinity_eV": [3.5, 3.69], "ionisation_energy_hse06_eV": [5.11, 5.3], "electron_affinity_hse06_eV": [3.23, 3.42], "empty_surface_states_below_conduction_bottom_eV": 0.39, "mean_tensile_surface_stress_averaged_over_directions_N_per_m": 1.6, "outer_atoms_move_out_from_slab_middle_A": [{"P": -0.19}, {"P": -0.23}]}, "ground_state": {"method": "r²SCAN", "program": "dft", "energy_above_hull_meV_per_atom": 7, "magnetic_order": "none"}, "notes_on_the_results": {"notes": ["Relaxing forms new P–P bonds of 2.26 Å.", "It moves Zn atoms by up to 2.2 Å, so the values are of a face that has rearranged, and may no longer end as it was cut.", "Another cut of this face gives 1.08 J/m², as the mean of its two sides.", "Another cut of this face gives 1.03 J/m², as the mean of its two sides."]}, "run_times": {"this_property": ["The learned potential PET-OMat, first guess at the structure, which DFT may not use (8 atoms): 9 s on 4 vCPUs (AMD EPYC).", "The learned potential PET-OMat, screening and relaxations of candidate slabs, 3 runs (at most 128 atoms): from 64 s (1 face) to 6.0 min (14 faces) on 16 vCPUs (AMD EPYC), summing to 8.6 min.", "r²SCAN single point, 34 runs: from 11 s (48 atoms, 4 k-points, cell with vacuum) to 5.9 min (80 atoms, 50 k-points, cell with vacuum) on 16 vCPUs (AMD EPYC), summing to 38 min.", "r²SCAN single point, 8 runs: from 7 s (8 atoms, 63 k-points) to 31 s (24 atoms, 9 k-points, cell with vacuum) on 4 vCPUs (AMD EPYC), summing to 2.4 min.", "r²SCAN relaxation in a fixed cell, 14 runs (cell with vacuum): from 15 s (24 atoms, 9 k-points, 7 steps) to 4.2 min (80 atoms, 21 k-points, 6 steps) on 16 vCPUs, summing to 17 min.", "r²SCAN single point with band energies, 4 runs (cell with vacuum): from 61 s (40 atoms, 9 k-points, bands at 20 k-points) to 3.5 min (64 atoms, 18 k-points, bands at 22 k-points) on 16 vCPUs, summing to 8.3 min.", "r²SCAN single point with band energies, 2 runs (8 atoms, bands at 1 k-point): 7 s (5×5×5 k-mesh) and 7 s (4×4×4 k-mesh) on 4 vCPUs (AMD EPYC).", "HSE06 single point with band energies (8 atoms, 5×5×5 k-mesh, bands at 3 k-points): 37 s on 16 vCPUs (AMD EPYC).", "HSE06 single point, 6 runs (cell with vacuum): from 2.7 min (24 atoms, 4 k-points) to 62 min (48 atoms, 8 k-points) on 16 vCPUs (AMD EPYC), summing to 2.2 h.", "Together these used 55 vCPU-hours.", "These runs were for 7 cuts of its faces together."]}}